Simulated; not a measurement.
{"formula": "Cu2MgO4", "space_group": "I4_1/a", "property": "core-level shift in X-ray photoemission", "of": {"line": "O 1s", "reference": "IrO₂, in space group 136"}, "method": {"name": "r²SCAN without spin–orbit coupling, with a core electron taken out of one atom in a supercell of 112 atoms, and the valence electrons relaxed (ΔSCF). Our own script subtracts the reference crystal's result", "program": "VASP 6.6.1, with our DFT code and pydefect 0.10.1 for a charged supercell's images", "known_error": "In our tests on 16 lines of oxides with a gap, 11 shifts were 0.4 to 1.5 eV above the measured ones, by 1.1 on average, and the others, which were Ti's and those of the narrow-gap Bi₂O₂Se, were up to 0.8 below them."}, "notes": ["The hole leaves the supercell charged. The screening part includes a correction of +0.23 eV for its periodic images, with the electrons' permittivity of 7.6 to 12.0 that our DFT code gives in r²SCAN.", "Counted from the valence band's top, as the known error's measurements of such crystals are too, a shift tells as much of that top as of the atom's charge. Counted from the Fermi level, as most spectra are, the line would lie higher by up to that top's real distance from the conduction band. The top is r²SCAN's, whose error differs between kinds of state, so a small shift between two crystals with unlike tops may be the functional's.", "A positive shift is a higher binding energy than the reference's. The initial-state part is from the level's depth in the ground state, and the screening part is positive where the hole is screened less well than in the reference. Satellites, vibrations and surfaces are left out.", "The level's depth is from the crystal's own cell, and the screening part from two runs of the supercell with the same settings, with the hole and without. There the hole's atom is a species of its own, and the others may have softer PAW files.", "The reference was calculated at its measured structure.", "The remaining notes are on the crystal's structure and ground state.", "In our tests on oxides and fluorides of Cu or Ag that is beyond divalent, the gap in r²SCAN was typically 45 to 65% narrower than HSE06's, which may itself be too wide."], "caution": "The crystal's structure or ground state is in some doubt; see the notes after the results.", "structure": {"origin_choice": 2, "cell": {"a": 5.368, "c": 9.313}, "sites": [["Cu", "8c", 0, 0, 0], ["Mg", "4b", 0, 0.25, 0.625], ["O", "16f", 0.1569, 0.0468, 0.8272]], "relaxed_in": "r²SCAN", "starting_structure": "a calculated one from the Materials Project"}, "values": {"binding_energy_from_the_valence_band_top_eV": 527.89, "binding_energy_shift_eV": -2.11, "initial_state_part_eV": -2.52, "screening_part_eV": 0.42, "counted_from": "the valence band's top", "reference_counted_from": "the Fermi level"}, "ground_state": {"method": "r²SCAN", "program": "our DFT code", "energy_above_hull_meV_per_atom": 12, "magnetic_order": "none"}, "notes_on_the_results": {"notes": ["The remaining notes are on the crystal's structure and ground state.", "The crystal's relaxation moved far from the starting structure."]}, "run_times": {"this_property": ["Our DFT code, r²SCAN DFPT permittivity and Born charges with their ground state (14 atoms, 245 k-points, further k-points of its own for the field's response): 8 s on 16 vCPUs (AMD EPYC).", "pydefect, image-charge correction: 1 s on 4 vCPUs (AMD EPYC).", "Its runs, timed or not, include those on its reference."]}}